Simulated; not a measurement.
{"formula": "SrAg2SnSi", "space_group": "I4mm", "property": "Bader charges", "method": {"name": "r²SCAN, with Bader's analysis of the density", "program": "our DFT code", "known_error": "In our tests on over 100 crystals, our DFT code's and VASP's mean charges of an element differed by 0.01 e in the median, and by about 0.3 e at most, in perchlorates, where our DFT code's match a calculation with all the electrons."}, "notes": ["A Bader charge is not an oxidation state: in a salt it's usually smaller, and in an alloy it also counts how the atoms share the space.", "Our own script averages the atoms' charges, and gives any maximum of the density on a bond between two like atoms of a non-metal or metalloid to those atoms.", "Electrons between the atoms, as in an electride, count as an atom's unless the density has a maximum there.", "The values leave out spin–orbit coupling."], "values": {"mean_charges_e": {"Sr": 1.4, "Ag": -0.36, "Sn": -0.32, "Si": -0.36}, "mean_basin_volumes_Å3": {"Sr": 19.5, "Ag": 22.3, "Sn": 28.2, "Si": 21.7}}, "structure": {"cell": {"a": 4.526, "c": 11.129}, "sites": [["Sr", "2a", 0, 0, 0], ["Ag", "4b", 0, 0.5, 0.2322], ["Sn", "2a", 0, 0, 0.3827], ["Si", "2a", 0, 0, 0.6165]], "relaxed_in": "r²SCAN", "starting_structure": "a calculated one from the Open Quantum Materials Database"}, "ground_state": {"method": "r²SCAN", "program": "our DFT code", "energy_above_hull_meV_per_atom": 26, "magnetic_order": "none"}, "run_times": {"this_property": ["Our DFT code, r²SCAN single point with Bader charges (5 atoms, 864 k-points): 21 s on 4 vCPUs (AMD EPYC)."]}}